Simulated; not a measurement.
{"formula": "RhPdBi2", "space_group": "P-3m1", "property": "relaxed structure and formation energy", "method": {"name": "r²SCAN", "program": "dft", "known_error": "On compounds other than oxides and halides in our tests, it missed measured formation enthalpies by 0.06 eV per atom and volumes by 1.6% on average. Its competing phases and elements may have used any of our builds. Put on one zero, their energies agreed within 0.13 meV per atom in nine of ten, but about one magnetic run in fifty ended in another state."}, "notes": ["A learned potential took the relaxation's first steps, and DFT finished it. No distortion of lower symmetry was looked for, except any that an order of spins or orbitals brings, so the crystal may be unstable against one.", "The values with spin–orbit coupling rest on a further run, with no atom moved. All the others leave it out. In our tests on four compounds of Pb, formation energies lay 0.12 eV per atom below measured enthalpies on average without the coupling, and 0.03 below with it.", "The hull is built from a list of measured and predicted phases of these elements, in the same method. Most of those were relaxed by a learned potential and then loosely by DFT, which in a few left the potential's cell as it was.", "In our tests the cohesive energies of 22 transition metals missed by 0.4 eV per atom on average, and a compound carries its elements' errors in proportion.", "Without spin–orbit coupling, which lowers free atoms of Tl, Pb, Bi and Po, the cohesive energy is too high.", "The states at the Fermi level are averaged over about 0.1 eV.", "The formation energy is relative to fcc Rh, fcc Pd (ferromagnetic in r²SCAN, unlike the real metal; the moments lower that metal by about 10 meV per Pd atom) and rhombohedral Bi.", "Our list of phases has no other structure of this formula, so none was compared."], "values": {"formation_energy_eV_per_atom": -0.233, "energy_above_hull_meV_per_atom": 12, "cohesive_energy_eV_per_atom": 3.76, "band_gap_eV": 0.0, "states_at_fermi_level_per_eV_per_atom": 0.57, "unenhanced_sommerfeld_coefficient_mJ_per_K2_per_mol_of_atoms": 1.34, "density_g_per_cm3": 11.92, "volume_Å3_per_atom": 21.85, "magnetic_order": "none", "formation_energy_with_spin_orbit_eV_per_atom": -0.169, "band_gap_with_spin_orbit_eV": 0.0, "states_at_fermi_level_with_spin_orbit_per_eV_per_atom": 0.58, "dimensions_of_bonding": 3, "is_polar": false, "nearest_neighbours_Å": {"Rh–Bi": 2.79, "Rh–Pd": 2.83}, "neighbours": {"Rh": "6 Bi at 2.79 Å and 2 Pd at 2.83 Å", "Pd": "2 Rh at 2.83 Å and 6 Bi at 2.85 Å", "Bi": "3 Rh at 2.79 Å and 3 Pd at 2.85 Å"}, "shortest_distances_of_other_pairs_Å": {"Bi–Bi": 3.63}, "lowest_mixture_of_other_formulas": [{"formula": "PdBi", "space_group": "P6_3/mmc", "share_of_atoms": 0.5, "formation_energy_eV_per_atom": -0.298, "structure_is_from": "the Materials Project"}, {"formula": "RhBi", "space_group": "P6_3/mmc", "share_of_atoms": 0.5, "formation_energy_eV_per_atom": -0.192, "structure_is_from": "the Materials Project"}], "energy_above_that_mixture_meV_per_atom": 12}, "structure": {"cell": {"a": 4.222, "c": 5.662}, "sites": [["Rh", "1a", 0, 0, 0], ["Pd", "1b", 0, 0, 0.5], ["Bi", "2d", "1/3", "2/3", 0.2381]], "relaxed_in": "r²SCAN", "before_relaxation": {"source": "a calculated one from the Open Quantum Materials Database", "space_group": "P-3m1", "cell": {"a": 4.265, "c": 5.694}, "sites": [["Rh", "1a", 0, 0, 0], ["Pd", "1b", 0, 0, 0.5], ["Bi", "2d", "1/3", "2/3", 0.2386]]}}, "notes_on_the_results": {"notes": ["The relaxed crystal is itself among the listed phases, one from OQMD.", "No lower state came from starting with parallel or opposed spins."]}, "run_times": {"relaxation_and_ground_state": ["The learned potential PET-MAD, first guess at the structure, which DFT may not use (4 atoms): 12 s on 4 vCPUs (AMD EPYC).", "r²SCAN single point, 10 runs: from 5 s (4 atoms, 450 k-points, light settings) to 12 s (8 atoms, 225 k-points, spin-polarised, light settings) on 4 vCPUs (AMD EPYC), summing to 78 s.", "r²SCAN single point, 5 runs (8 atoms, 288 k-points, spin-polarised, light settings): 8 to 40 s each on 16 vCPUs, summing to 79 s.", "r²SCAN relaxation (4 atoms, 525 k-points, 4 steps): 8 s on 4 vCPUs (AMD EPYC).", "r²SCAN relaxation (4 atoms, 2,916 k-points, 5 steps): 11 s on 16 vCPUs (AMD EPYC).", "r²SCAN single point with band energies (4 atoms, 700 k-points, bands at 304 k-points): 15 s on 4 vCPUs (AMD EPYC).", "r²SCAN single point with density of states (4 atoms, 1,920 k-points): 18 s on 4 vCPUs (AMD EPYC).", "r²SCAN+SOC single point with density of states (4 atoms, 1,920 k-points): 17 s on 16 vCPUs (AMD EPYC).", "Together these used 37 vCPU-minutes."]}}